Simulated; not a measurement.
{"formula": "BaWO4", "space_group": "I4_1/a", "property": "a calculation that gave no result", "of": "the paramagnet's gap, local moments and mass enhancement, from its d electrons' repulsion", "method": {"name": "DFT+DMFT, starting from the crystal as relaxed in r²SCAN", "program": "Quantum ESPRESSO 7.5", "settings": {"double_counting": "following", "bands": "pbesol", "kelvin": 600, "anion_u": true}, "in_general": "Dynamical mean-field theory solves open d shells' density–density repulsion by quantum Monte Carlo, without magnetic order, spin–orbit coupling or correlations between atoms. It starts from DFT, with a fixed U lowering anions' p levels. U is from linear response (±0.5 eV), and J 70% of the atom's. Gaps are mostly within 1 eV of measurement (Fe₂O₃'s is nearly doubled), γ within about threefold. Some Mott insulators stay metallic. This calculation starts from PBEsol's bands. In our tests its gaps on r²SCAN's and PBEsol's bands differed by up to about 0.8 eV, either way. On r²SCAN's its γ was lower in 9 of 10 metals, typically by 15%, and so further below measurement in 8. On r²SCAN's bands over a third of the high-spin oxides of Mn, Fe and Co didn't settle, and so got no values. On PBEsol's, the fluoride MnF₂'s gap is 2 to 4 eV too narrow. Quantum ESPRESSO gives the bands and U. TRIQS gives the orbitals and lattice sums, and w2dynamics the Monte Carlo, which TRIQS repeats. Our own scripts run the loop, fit the self-energy, and derive gaps, masses and γ."}, "notes": ["Its times may leave out other runs that it had begun."], "structure": {"origin_choice": 2, "cell": {"a": 5.644, "c": 12.687}, "sites": [["Ba", "4a", 0, 0.25, 0.125], ["W", "4b", 0, 0.25, 0.625], ["O", "16f", 0.125, 0.0196, 0.7036]], "relaxed_in": "r²SCAN", "starting_structure": "a calculated one from the Materials Project"}, "notes_on_the_results": {"notes": ["In PBEsol without spin, the d shell of W has under 0.25 states in the nearest 1.5 eV of the filled bands or of the empty ones. That is this method's cut-off, so it finds no open shell to correlate."]}, "run_times": {"this_calculation": ["Quantum ESPRESSO, PBEsol ground state with its orbital projections (12 atoms): 23 s on 16 vCPUs (Intel Xeon)."]}}